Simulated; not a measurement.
{"formula": "Gd2Co3Zn14", "space_group": "R-3m", "property": "altermagnetism and spin splitting", "method": {"name": "r²SCAN", "program": "dft", "known_error": "Its classing of a given order agreed with a second analysis for all 137 antiferromagnets in our tests, so it is as sure as the calculated order and structure."}, "notes": ["The remaining notes are on the crystal's structure and ground state.", "r²SCAN puts the magnetic metals Cr, Fe and Co too low in energy beside many of their compounds, so one that has been made can seem unstable, most of all where that element is among its competing phases.", "A non-collinear magnetic order, of which none was calculated, may be lower.", "r²SCAN can give a metal moments that are too large, or that the real one lacks, and can choose the wrong order."], "caution": "The crystal's structure or ground state is in some doubt; see the notes after the results.", "values": {"is_altermagnet": false, "largest_spin_moment_within_a_sphere_μB": 7.15}, "structure": {"cell": {"a": 8.746, "c": 12.883}, "sites": [["Gd", "6c", 0, 0, 0.3343], ["Co", "9d", 0.5, 0, 0.5], ["Zn", "6c", 0, 0, 0.1032], ["Zn", "18f", 0.2912, 0, 0], ["Zn", "18h", 0.1646, 0.8354, 0.1817]], "relaxed_in": "r²SCAN", "starting_structure": "a calculated one from the Open Quantum Materials Database"}, "ground_state": {"method": "r²SCAN", "program": "dft", "energy_above_hull_meV_per_atom": 15, "magnetic_order": "antiferromagnetic"}, "notes_on_the_results": {"notes": ["In the calculated order, Co spins are opposed in 2/3 of the Co–Co pairs at 4.37 Å and in 1/3 at 4.98 Å. In the calculated order, Gd spins are parallel out to 4.27 Å, and opposed in all of the Gd–Gd pairs at 5.05 Å and in all at 6.63 Å. The real crystal's pattern can be another.", "It isn't an altermagnet, since a translation takes one spin's atoms to the other's, which makes the two spins' bands the same at every k-point. None of the orders that were searched is one.", "The remaining notes are on the crystal's structure and ground state.", "In its magnetic order, a distortion strains the crystal by up to 0.4% and shifts atoms by up to 0.01 Å, which is averaged out in the structure that is given."]}}